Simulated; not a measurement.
{"material": "amorphous SiO₂/largely crystalline HfO₂ with an oxide layer of 75% B and 25% Sm", "family": "dipole layers between amorphous silica and largely crystalline hafnia", "design": {"dopant": "Sm", "codopant": "B", "share": 75}, "added_cations_1e14_per_cm2": {"B": 5.44, "Sm": 1.81}, "method": "Learned potentials made this structure. NEP89 quenched the two films, and PET-MAD relaxed them, and then, with every mass set to 25 u, melted the middle of the stack at 5000 K, held it at 3200 K for 4.5 ps, cooled it to 1400 K in 9 ps and then to 100 K, and relaxed it. r²SCAN in our DFT code at 500 eV (PAW, Γ point, dipole correction) then relaxed it for up to 12 steps, towards 0.12 eV/Å. Atoms tagged 0 stayed where the potentials put them, and those tagged 2 moved as one body. The undoped stacks' and crystalline oxides' values were calculated beforehand in our DFT code, with the same PAW files. A threshold shift is the vacuum step of a blank, which is the same stack with a layer of HfO₂, less this stack's. The learned potential is poor for open 4f shells, so it melted Y in place of Sm, and only the DFT relaxation tells the two apart. There Sm is trivalent, with its 4f electrons held in the core, so their levels are left out of the gap.", "check_against_measurements": "This method missed its check: for six elements, differences between mean shifts were 0.32 V off, where 0.25 was allowed and predicting no change gives 0.44. That supports a large change's direction, and not its size. The other quantities are unchecked. No measured shift was compared for B. No measured shift was compared for Sm.", "limits": "There is no silicon channel, gate metal or fixed charge, and the layer was put at the interface by hand. The potentials have no explicit long-range electrostatics. PET-MAD's energies favour large dipoles more than r²SCAN's do, so it probably exaggerates differences between layers. The slab's free faces can set its gap. The melt's height is fixed by an assumed volume for each oxide, which the added thickness mostly repeats.", "note": "This is one small glass. Its step scatters from glass to glass by 0.6 to 1.2 V, depending on the layer, so only the mean of many is a prediction. A state's shares are as our DFT code divides it among the atoms, and another division would give other shares.", "caution": "Some of these results are doubtful; see the notes after them.", "zero_of_the_shifts": "The blank only adds HfO₂ to HfO₂, which should shift nothing, yet its vacuum step lies 0.26 ± 0.05 V from that of the stack with no layer, for an unknown cause. So the zero of these shifts is unsure by about that much, and those from the blank were mostly more negative than the measured ones. This layer's mean shift is negative from the blank and positive from the stack with no layer, so the calculation doesn't show which way it moves a threshold.", "threshold_shift_of_all_cells_V": {"mean": -0.208, "standard_error": 0.078, "cells": 127, "mean_from_the_stack_with_no_layer": 0.052}, "r2SCAN": {"vacuum_step_hafnia_less_silica_eV": -2.138, "slab_gap_eV": 4.024, "highest_filled_state_shares": {"O": 0.94, "Si": 0.0, "Hf": 0.03, "Sm": 0.0, "B": 0.02}, "lowest_empty_state_shares": {"O": 0.46, "Si": 0.0, "Hf": 0.54, "Sm": 0.0, "B": 0.0}, "threshold_shift_V": 1.048, "largest_force_left_eV_per_angstrom": 0.074, "dopants": {"B": {"effective_coordination_number": 2.98, "oxygen_bond_angstrom": 1.374, "share_of_its_oxygens_on_Si": 0.06, "share_of_its_oxygens_on_Hf": 0.81}, "Sm": {"effective_coordination_number": 5.26, "oxygen_bond_angstrom": 2.278, "share_of_its_oxygens_on_Si": 0.18, "share_of_its_oxygens_on_Hf": 0.82}}, "Si_O_Si_bridges": 46, "oxygens_on_one_Si": 4, "O_O_bonds": 0}, "structure_from_the_learned_potentials": {"cell_angstrom": [10.5, 10.5, 29.0], "elements": "O O O Si O O Si Si O O O O O O Si O O Si Si O O O Si O O Si Si Si Si O O O Si Si O O O O O O O O O Si O Si O O O O O O Si Si Si O Si O Si O Si O O Si O Si Si O O O O O O O Hf Hf O O O Hf O O O Hf O Hf Hf O O O O Hf O Hf O O Hf O Hf O Hf O O Hf O Hf O O O O O O Hf O O O O Hf Hf Hf O O O O O Hf O Hf O O O Hf Hf Hf O O Hf O Hf O O O O O Sm O O O B O B O B B O O O B B Sm O O O O", "tags": "01010100010011000111100111110000001010000111001100110011100000001111001121211112211112222111111121111222212212222111221122211112121121122122112111111111111111111111", "positions_angstrom": [[1.491, 1.993, 8.85], [2.349, 4.227, 10.355], [9.067, 2.102, 5.344], [5.007, 8.413, 11.89], [9.126, 8.83, 7.502], [2.682, 5.619, 12.835], [10.117, 4.784, 8.226], [3.852, 3.66, 6.513], [1.049, 8.034, 7.568], [5.019, 8.354, 10.256], [8.272, 7.332, 5.501], [5.706, 0.946, 8.071], [7.552, 2.151, 9.744], [0.197, 10.197, 8.908], [5.2, 6.271, 7.128], [8.322, 10.027, 5.306], [3.523, 3.583, 8.073], [0.796, 0.847, 9.843], [2.157, 4.335, 11.986], [0.548, 4.289, 12.24], [8.721, 8.866, 11.754], [2.605, 4.09, 5.601], [10.39, 8.672, 8.504], [1.743, 10.478, 10.886], [9.325, 6.27, 11.823], [8.572, 2.104, 11.013], [7.551, 9.949, 11.439], [9.772, 4.746, 11.391], [1.323, 4.971, 5.975], [8.034, 4.657, 5.698], [4.728, 7.453, 6.122], [4.507, 6.543, 8.575], [7.152, 0.854, 8.822], [3.943, 8.838, 6.418], [2.484, 7.94, 10.081], [4.949, 4.838, 6.423], [10.06, 4.736, 9.81], [9.481, 3.463, 7.522], [6.614, 1.457, 5.625], [8.233, 0.871, 7.603], [0.058, 4.29, 5.236], [7.337, 10.089, 9.818], [5.39, 3.599, 11.991], [3.876, 7.895, 9.228], [1.112, 4.947, 7.603], [1.286, 8.006, 5.956], [10.097, 1.659, 10.618], [3.828, 2.11, 10.366], [4.82, 10.1, 5.991], [6.773, 6.34, 7.389], [8.59, 3.632, 11.676], [10.035, 7.744, 9.764], [9.26, 3.594, 5.904], [5.319, 1.043, 6.481], [2.804, 2.962, 9.388], [3.474, 8.923, 12.272], [4.269, 2.453, 11.941], [9.29, 6.03, 7.586], [9.034, 8.709, 5.877], [0.013, 8.662, 5.228], [8.076, 6.075, 6.505], [2.578, 8.879, 5.567], [1.52, 6.485, 5.478], [8.101, 0.973, 5.98], [6.216, 9.47, 12.165], [2.132, 8.933, 11.35], [9.85, 7.786, 11.369], [0.787, 8.229, 11.998], [3.565, 8.89, 7.996], [4.25, 2.17, 6.085], [2.862, 3.01, 12.59], [5.416, 2.117, 14.903], [6.874, 5.356, 23.066], [9.904, 8.114, 15.151], [4.162, 5.593, 23.166], [4.234, 8.3, 19.575], [5.612, 10.285, 14.611], [2.956, 5.85, 17.474], [4.798, 3.41, 19.981], [4.278, 1.69, 23.205], [8.186, 0.241, 23.208], [7.049, 8.662, 15.756], [7.499, 3.838, 19.981], [9.778, 9.211, 19.378], [5.642, 9.083, 18.568], [6.943, 7.283, 22.38], [1.38, 3.549, 21.597], [5.24, 7.306, 23.599], [10.46, 3.473, 23.185], [9.704, 3.31, 18.661], [0.038, 7.338, 19.682], [3.036, 5.731, 14.78], [10.03, 3.353, 15.393], [1.128, 7.054, 17.894], [8.188, 1.254, 20.772], [4.696, 7.123, 16.377], [9.536, 9.063, 23.001], [0.976, 10.436, 19.725], [0.59, 1.86, 18.843], [9.393, 0.694, 18.332], [5.86, 3.649, 15.94], [8.002, 8.041, 23.772], [8.289, 6.166, 21.235], [9.152, 5.092, 22.76], [5.669, 1.939, 21.772], [3.69, 5.018, 19.351], [2.692, 2.099, 22.124], [4.872, 5.38, 21.351], [1.519, 7.022, 15.602], [2.308, 5.005, 22.603], [2.957, 10.482, 23.365], [8.461, 8.996, 21.291], [6.364, 3.861, 21.618], [7.566, 3.198, 17.054], [3.316, 9.474, 21.017], [7.644, 5.976, 17.604], [10.235, 6.752, 23.246], [4.151, 8.92, 22.835], [9.129, 9.548, 16.334], [1.248, 2.432, 15.45], [4.609, 3.64, 23.68], [5.47, 0.0, 23.326], [7.997, 3.28, 22.664], [1.911, 0.947, 14.292], [7.428, 4.703, 14.925], [8.856, 4.563, 16.319], [2.6, 6.608, 20.139], [9.363, 1.785, 22.542], [10.296, 5.685, 17.428], [0.184, 0.335, 23.153], [5.976, 1.758, 18.718], [6.514, 7.631, 17.45], [6.806, 0.1, 21.7], [7.949, 2.171, 18.834], [5.087, 6.561, 18.97], [2.855, 7.333, 23.061], [1.665, 0.203, 21.632], [0.048, 0.319, 15.522], [1.272, 6.81, 21.854], [5.776, 8.754, 21.432], [0.301, 1.891, 21.042], [0.037, 5.089, 21.187], [0.814, 8.779, 21.968], [4.77, 3.642, 17.711], [9.064, 5.444, 19.355], [7.704, 0.359, 15.696], [8.002, 0.93, 11.994], [4.881, 4.952, 14.743], [3.7, 7.044, 17.263], [1.499, 9.126, 14.579], [5.248, 1.018, 14.096], [1.689, 1.951, 17.292], [5.191, 2.851, 18.792], [0.768, 8.078, 15.078], [5.39, 7.026, 12.58], [8.281, 8.712, 18.127], [0.284, 8.838, 17.598], [6.73, 9.983, 15.347], [1.145, 10.435, 14.762], [6.286, 5.185, 13.03], [4.732, 1.154, 12.831], [2.308, 4.068, 15.255], [3.074, 8.139, 17.899], [2.029, 3.686, 19.685]]}, "structure_after_r2SCAN": {"cell_angstrom": [10.5, 10.5, 29.0], "elements": "O O O Si O O Si Si O O O O O O Si O O Si Si O O O Si O O Si Si Si Si O O O Si Si O O O O O O O O O Si O Si O O O O O O Si Si Si O Si O Si O Si O O Si O Si Si O O O O O O O Hf Hf O O O Hf O O O Hf O Hf Hf O O O O Hf O Hf O O Hf O Hf O Hf O O Hf O Hf O O O O O O Hf O O O O Hf Hf Hf O O O O O Hf O Hf O O O Hf Hf Hf O O Hf O Hf O O O O O Sm O O O B O B O B B O O O B B Sm O O O O", "tags": "01010100010011000111100111110000001010000111001100110011100000001111001121211112211112222111111121111222212212222111221122211112121121122122112111111111111111111111", "positions_angstrom": [[1.491, 1.993, 8.85], [2.312, 4.258, 10.28], [9.067, 2.102, 5.344], [4.951, 8.512, 11.882], [9.126, 8.83, 7.502], [2.68, 5.762, 12.627], [10.117, 4.784, 8.226], [3.852, 3.66, 6.513], [1.049, 8.034, 7.568], [4.99, 8.404, 10.248], [8.272, 7.332, 5.501], [5.706, 0.946, 8.071], [7.534, 2.159, 9.738], [0.183, 10.203, 8.894], [5.2, 6.271, 7.128], [8.322, 10.027, 5.306], [3.523, 3.583, 8.073], [0.772, 0.86, 9.828], [2.148, 4.426, 11.897], [0.547, 4.34, 12.219], [8.663, 8.852, 11.759], [2.605, 4.09, 5.601], [10.39, 8.672, 8.504], [1.688, 10.49, 10.882], [9.268, 6.275, 11.801], [8.561, 2.113, 10.997], [7.531, 9.973, 11.436], [9.758, 4.759, 11.378], [1.323, 4.971, 5.975], [8.034, 4.657, 5.698], [4.728, 7.453, 6.122], [4.507, 6.543, 8.575], [7.152, 0.854, 8.822], [3.943, 8.838, 6.418], [2.461, 7.952, 10.075], [4.949, 4.838, 6.423], [10.05, 4.745, 9.805], [9.481, 3.463, 7.522], [6.614, 1.457, 5.625], [8.233, 0.871, 7.603], [0.058, 4.29, 5.236], [7.346, 10.09, 9.813], [5.379, 3.589, 11.812], [3.86, 7.898, 9.228], [1.112, 4.947, 7.603], [1.286, 8.006, 5.956], [10.082, 1.69, 10.59], [3.755, 2.093, 10.32], [4.82, 10.1, 5.991], [6.773, 6.34, 7.389], [8.576, 3.647, 11.65], [10.003, 7.753, 9.76], [9.26, 3.594, 5.904], [5.319, 1.043, 6.481], [2.768, 2.971, 9.355], [3.419, 8.998, 12.254], [4.22, 2.493, 11.855], [9.29, 6.03, 7.586], [9.034, 8.709, 5.877], [0.013, 8.662, 5.228], [8.076, 6.075, 6.505], [2.578, 8.879, 5.567], [1.52, 6.485, 5.478], [8.101, 0.973, 5.98], [6.172, 9.556, 12.148], [2.086, 8.953, 11.332], [9.808, 7.796, 11.361], [0.747, 8.227, 11.977], [3.565, 8.89, 7.996], [4.25, 2.17, 6.085], [2.856, 3.118, 12.539], [5.205, 2.187, 14.806], [6.604, 5.375, 22.759], [9.814, 8.178, 14.904], [3.892, 5.612, 22.859], [4.08, 8.4, 19.275], [5.407, 10.346, 14.548], [2.793, 5.933, 17.219], [4.553, 3.414, 19.673], [4.008, 1.709, 22.898], [7.916, 0.26, 22.901], [6.912, 8.707, 15.501], [7.231, 3.803, 19.672], [9.554, 9.22, 19.134], [5.457, 9.187, 18.253], [6.673, 7.302, 22.073], [1.11, 3.568, 21.29], [4.97, 7.325, 23.292], [10.189, 3.492, 22.878], [9.505, 3.282, 18.381], [-0.176, 7.36, 19.464], [3.084, 5.918, 14.57], [10.021, 3.395, 15.062], [0.963, 7.078, 17.709], [7.931, 1.246, 20.459], [4.436, 7.23, 16.048], [9.266, 9.083, 22.694], [0.779, 10.467, 19.417], [0.413, 1.869, 18.514], [9.197, 0.658, 18.031], [5.79, 3.762, 15.698], [7.732, 8.06, 23.466], [8.019, 6.185, 20.928], [8.882, 5.112, 22.453], [5.399, 1.959, 21.466], [3.481, 5.058, 19.056], [2.422, 2.119, 21.817], [4.602, 5.399, 21.044], [1.42, 7.082, 15.38], [2.038, 5.025, 22.296], [2.686, 10.501, 23.058], [8.191, 9.016, 20.984], [6.094, 3.881, 21.311], [7.499, 3.228, 16.752], [3.07, 9.515, 20.713], [7.367, 5.966, 17.152], [9.965, 6.772, 22.939], [3.881, 8.939, 22.528], [9.015, 9.596, 16.086], [1.288, 2.601, 15.143], [4.339, 3.66, 23.373], [5.2, 0.02, 23.019], [7.727, 3.299, 22.357], [1.779, 1.016, 14.059], [7.427, 4.669, 14.604], [8.815, 4.548, 15.995], [2.319, 6.626, 19.795], [9.093, 1.804, 22.236], [10.149, 5.723, 17.146], [-0.086, 0.354, 22.846], [5.764, 1.833, 18.334], [6.327, 7.675, 17.141], [6.536, 0.119, 21.393], [7.745, 2.145, 18.492], [4.908, 6.652, 18.692], [2.585, 7.352, 22.754], [1.395, 0.223, 21.325], [-0.108, 0.356, 15.288], [1.001, 6.83, 21.547], [5.506, 8.773, 21.125], [0.032, 1.907, 20.729], [-0.232, 5.102, 20.894], [0.543, 8.799, 21.662], [4.648, 3.816, 17.434], [8.758, 5.465, 19.007], [7.535, 0.421, 15.572], [8.011, 0.942, 11.988], [4.895, 5.061, 14.492], [3.475, 7.153, 16.987], [1.43, 9.213, 14.441], [5.075, 1.076, 14.02], [1.55, 2.048, 16.998], [5.0, 2.936, 18.469], [0.686, 8.144, 14.872], [5.297, 7.138, 12.596], [8.081, 8.633, 17.906], [0.08, 8.841, 17.379], [6.567, 10.05, 15.202], [1.021, 10.513, 14.569], [6.376, 5.268, 12.706], [4.63, 1.186, 12.733], [2.326, 4.248, 15.039], [2.871, 8.231, 17.636], [1.809, 3.727, 19.396]]}, "notes_on_the_results": {"known_limit": "Where our DFT code holds a lanthanide's 4f shell in the core, it uses pslibrary's PAW files with an added f projector. That projector was set by agreement with VASP, so a repeat in VASP isn't wholly independent. "}, "run_times": ["melt and quench of 2 cells with the learned potential PET-MAD, 64 runs (164 atoms): 2,184 to 7,458 s each on 4 vCPUs (AMD EPYC, Intel Xeon).", "r²SCAN relaxation in our DFT code, 128 runs (164 atoms): 127 to 865 s each on 16 vCPUs (AMD EPYC, Intel Xeon).", "HSE06 single point in our DFT code, 4 runs (164 atoms): 640 to 742 s each on 16 vCPUs (AMD EPYC, Intel Xeon)."]}